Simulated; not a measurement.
{"formula": "ScCu2Ge2", "space_group": "I4/mmm", "property": "Bader charges", "method": {"name": "r²SCAN, with Bader's analysis of the density", "program": "our DFT code", "known_error": "In our tests on over 100 crystals, our DFT code's and VASP's mean charges of an element differed by 0.01 e in the median, and by about 0.3 e at most, in perchlorates, where our DFT code's match a calculation with all the electrons."}, "notes": ["A Bader charge is not an oxidation state: in a salt it's usually smaller, and in an alloy it also counts how the atoms share the space.", "Our own script averages the atoms' charges, and gives any maximum of the density on a bond between two like atoms of a non-metal or metalloid to those atoms.", "Electrons between the atoms, as in an electride, count as an atom's unless the density has a maximum there."], "structure": {"cell": {"a": 3.878, "c": 10.397}, "sites": [["Sc", "2a", 0, 0, 0], ["Cu", "4d", 0, 0.5, 0.25], ["Ge", "4e", 0, 0, 0.3855]], "relaxed_in": "r²SCAN", "starting_structure": "a calculated one from the Alexandria database"}, "values": {"mean_charges_e": {"Sc": 1.59, "Cu": -0.11, "Ge": -0.69}, "mean_basin_volumes_Å3": {"Sc": 12.0, "Cu": 13.6, "Ge": 19.5}}, "ground_state": {"method": "r²SCAN", "program": "our DFT code", "energy_above_hull_meV_per_atom": 43, "magnetic_order": "none"}, "run_times": {"this_property": ["Our DFT code, r²SCAN single point with Bader charges (5 atoms, 1,125 k-points): 13 s on 4 vCPUs (AMD EPYC)."]}}